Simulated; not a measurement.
{"material": "amorphous SiO₂/largely crystalline HfO₂ with an oxide layer of 50% La and 50% Tm", "family": "dipole layers between amorphous silica and largely crystalline hafnia", "design": {"dopant": "La", "codopant": "Tm", "share": 50}, "added_cations_1e14_per_cm2": {"La": 3.63, "Tm": 3.63}, "method": "Learned potentials made this structure. NEP89 quenched the two films, and PET-MAD relaxed them, and then, with every mass set to 25 u, melted the middle of the stack at 5000 K, held it at 3200 K for 4.5 ps, cooled it to 1400 K in 9 ps and then to 100 K, and relaxed it. r²SCAN in our DFT code at 500 eV (PAW, Γ point, dipole correction) then relaxed it for up to 12 steps, towards 0.12 eV/Å. Atoms tagged 0 stayed where the potentials put them, and those tagged 2 moved as one body. The undoped stacks' and crystalline oxides' values were calculated beforehand in our DFT code, with the same PAW files. A threshold shift is the vacuum step of a blank, which is the same stack with a layer of HfO₂, less this stack's. The learned potential is poor for open 4f shells, so it melted Lu in place of Tm, and only the DFT relaxation tells the two apart. There Tm is trivalent, with its 4f electrons held in the core, so their levels are left out of the gap.", "check_against_measurements": "This method missed its check: for six elements, differences between mean shifts were 0.32 V off, where 0.25 was allowed and predicting no change gives 0.44. That supports a large change's direction, and not its size. The other quantities are unchecked. No measured shift was compared for Tm.", "limits": "There is no silicon channel, gate metal or fixed charge, and the layer was put at the interface by hand. The potentials have no explicit long-range electrostatics. PET-MAD's energies favour large dipoles more than r²SCAN's do, so it probably exaggerates differences between layers. The slab's free faces can set its gap. The melt's height is fixed by an assumed volume for each oxide, which the added thickness mostly repeats.", "note": "This is one small glass. Its step scatters from glass to glass by 0.6 to 1.2 V, depending on the layer, so only the mean of many is a prediction. A state's shares are as our DFT code divides it among the atoms, and another division would give other shares.", "caution": "Some of these results are doubtful; see the notes after them.", "zero_of_the_shifts": "The blank only adds HfO₂ to HfO₂, which should shift nothing, yet its vacuum step lies 0.26 ± 0.05 V from that of the stack with no layer, for an unknown cause. So the zero of these shifts is unsure by about that much, and those from the blank were mostly more negative than the measured ones.", "threshold_shift_of_all_cells_V": {"mean": -0.441, "standard_error": 0.075, "cells": 128, "mean_from_the_stack_with_no_layer": -0.177}, "r2SCAN": {"vacuum_step_hafnia_less_silica_eV": 0.328, "slab_gap_eV": 3.558, "highest_filled_state_shares": {"O": 0.92, "Si": 0.0, "Hf": 0.01, "Tm": 0.02, "La": 0.05}, "lowest_empty_state_shares": {"O": 0.67, "Si": 0.3, "Hf": 0.0, "Tm": 0.01, "La": 0.01}, "threshold_shift_V": -1.304, "largest_force_left_eV_per_angstrom": 0.079, "dopants": {"La": {"effective_coordination_number": 5.54, "oxygen_bond_angstrom": 2.421, "share_of_its_oxygens_on_Si": 0.18, "share_of_its_oxygens_on_Hf": 0.65}, "Tm": {"effective_coordination_number": 5.06, "oxygen_bond_angstrom": 2.181, "share_of_its_oxygens_on_Si": 0.35, "share_of_its_oxygens_on_Hf": 0.6}}, "Si_O_Si_bridges": 44, "oxygens_on_one_Si": 8, "O_O_bonds": 0}, "structure_from_the_learned_potentials": {"cell_angstrom": [10.5, 10.5, 30.0], "elements": "O O O O O O Si O Si Si Si O O O O O Si Si Si O O O O O O Si Si Si O O O Si O O O O Si O O O O Si O O O O Si Si O O Si Si O O Si O O O O O Si Si Si Si O O O Si O O O Si O O Hf O O Hf O Hf O O O Hf O Hf O O O O Hf O Hf Hf Hf Hf O O O O O O Hf O O O Hf O Hf O O O O Hf O O Hf Hf O O O Hf O O Hf O Hf O O O Hf Hf O O O Hf Hf O O O O Hf O O O O Tm La La O Tm O O La O La O O O Tm O O Tm O", "tags": "10111001101101000101001001100010000101111001000010001111001111100101010121112212222122111221211121121122211112112222121221122112211122122111222111111111111111111111", "positions_angstrom": [[7.74, 2.626, 10.083], [5.072, 6.774, 6.79], [6.452, 4.936, 9.474], [7.646, 4.501, 11.794], [0.397, 8.166, 12.204], [7.881, 7.636, 6.453], [1.552, 8.604, 6.795], [5.984, 8.97, 11.04], [4.849, 5.244, 9.767], [4.148, 9.952, 6.628], [8.394, 0.374, 12.103], [5.0, 6.719, 10.509], [2.979, 3.093, 6.697], [3.794, 0.476, 10.587], [3.766, 5.393, 8.52], [9.77, 1.144, 8.885], [4.413, 2.364, 6.929], [5.931, 9.288, 12.642], [8.202, 1.289, 9.288], [4.208, 4.268, 10.914], [1.189, 4.68, 8.279], [5.832, 3.13, 6.621], [1.689, 5.682, 15.92], [2.469, 7.542, 7.66], [9.342, 5.638, 5.732], [1.009, 6.654, 12.004], [3.445, 0.529, 12.152], [9.357, 4.074, 6.178], [6.7, 7.83, 8.644], [0.802, 9.751, 7.659], [1.037, 6.35, 10.37], [0.252, 5.694, 9.14], [4.373, 0.968, 6.08], [9.897, 6.681, 8.14], [2.63, 5.498, 6.197], [7.656, 6.864, 10.766], [3.447, 0.871, 9.082], [8.286, 1.942, 12.53], [0.683, 9.876, 10.243], [5.845, 2.576, 12.018], [0.108, 5.699, 12.923], [7.42, 2.819, 6.901], [1.883, 1.278, 8.899], [4.366, 4.259, 13.551], [0.444, 3.66, 6.09], [4.423, 2.023, 8.517], [1.805, 4.212, 6.822], [0.62, 0.262, 8.898], [7.324, 10.053, 12.984], [3.784, 10.035, 8.22], [9.432, 7.019, 6.599], [6.34, 7.835, 7.067], [4.659, 10.29, 12.946], [9.39, 5.006, 9.869], [6.35, 7.651, 10.211], [2.529, 6.753, 12.474], [8.34, 2.939, 5.492], [7.462, 1.465, 7.834], [5.793, 7.968, 13.524], [2.04, 10.298, 12.471], [4.421, 3.31, 12.249], [7.88, 5.291, 10.366], [0.709, 2.737, 16.878], [3.541, 6.37, 7.245], [8.438, 3.956, 7.576], [8.034, 0.174, 10.49], [2.795, 9.296, 5.923], [7.373, 2.923, 11.641], [5.598, 9.187, 6.503], [9.904, 10.485, 12.474], [0.24, 7.899, 6.056], [0.667, 9.691, 11.843], [7.843, 3.099, 22.489], [3.749, 4.885, 20.813], [2.331, 6.551, 20.376], [4.771, 8.483, 17.021], [7.842, 10.1, 22.49], [4.004, 1.345, 22.987], [8.957, 4.835, 20.797], [1.338, 6.594, 24.082], [7.886, 1.347, 24.447], [10.37, 6.596, 22.688], [10.37, 3.096, 22.69], [7.584, 3.134, 20.403], [2.633, 4.845, 24.458], [1.339, 3.094, 24.082], [3.74, 8.333, 20.818], [3.725, 3.13, 18.904], [1.232, 4.792, 20.465], [7.886, 4.846, 24.445], [6.593, 3.093, 24.076], [6.194, 6.646, 18.701], [9.256, 4.845, 22.974], [2.389, 3.111, 20.387], [4.995, 4.861, 19.055], [7.572, 10.096, 20.342], [0.192, 1.344, 24.502], [9.007, 8.414, 20.761], [8.941, 6.653, 18.801], [5.446, 1.344, 24.508], [6.266, 3.178, 18.819], [1.048, 6.672, 18.678], [1.339, 10.093, 24.082], [0.192, 4.846, 24.504], [2.592, 6.598, 22.5], [6.462, 1.328, 20.503], [10.325, 8.258, 19.108], [6.455, 4.904, 20.55], [4.959, 1.416, 19.033], [10.369, 10.094, 22.691], [8.992, 1.239, 20.816], [0.057, 8.514, 16.866], [5.117, 10.094, 22.695], [6.593, 6.593, 24.076], [2.633, 1.348, 24.459], [5.446, 8.343, 24.507], [4.974, 8.39, 19.125], [9.256, 1.345, 22.975], [1.21, 1.428, 20.632], [2.591, 3.099, 22.499], [7.844, 6.598, 22.489], [7.606, 6.605, 20.323], [3.723, 1.368, 20.845], [2.634, 8.347, 24.456], [4.005, 8.344, 22.985], [6.24, 10.072, 18.666], [9.169, 9.997, 16.652], [5.446, 4.844, 24.507], [7.885, 8.346, 24.444], [8.869, 2.942, 18.846], [2.351, 10.102, 20.418], [10.284, 1.294, 19.212], [0.192, 8.343, 24.504], [5.117, 3.094, 22.695], [8.904, 10.104, 18.65], [6.593, 10.093, 24.077], [9.257, 8.344, 22.974], [6.471, 8.374, 20.568], [7.696, 8.738, 16.258], [5.268, 1.536, 17.027], [5.117, 6.593, 22.693], [4.004, 4.844, 22.986], [2.591, 10.1, 22.5], [3.7, 10.137, 18.928], [0.894, 10.075, 18.971], [4.092, 6.469, 15.136], [4.381, 6.414, 13.081], [7.358, 3.07, 16.704], [6.252, 6.72, 16.159], [10.073, 3.894, 16.629], [3.415, 4.397, 15.623], [3.347, 2.118, 12.496], [1.225, 8.275, 20.631], [2.467, 7.549, 16.757], [1.02, 2.93, 18.544], [10.004, 5.705, 15.092], [7.809, 5.114, 15.588], [7.82, 0.89, 16.037], [5.067, 4.706, 16.98], [10.195, 4.842, 18.968], [3.643, 6.644, 18.79], [2.007, 2.828, 15.988], [6.036, 10.188, 16.502], [10.427, 1.272, 16.988]]}, "structure_after_r2SCAN": {"cell_angstrom": [10.5, 10.5, 30.0], "elements": "O O O O O O Si O Si Si Si O O O O O Si Si Si O O O O O O Si Si Si O O O Si O O O O Si O O O O Si O O O O Si Si O O Si Si O O Si O O O O O Si Si Si Si O O O Si O O O Si O O Hf O O Hf O Hf O O O Hf O Hf O O O O Hf O Hf Hf Hf Hf O O O O O O Hf O O O Hf O Hf O O O O Hf O O Hf Hf O O O Hf O O Hf O Hf O O O Hf Hf O O O Hf Hf O O O O Hf O O O O Tm La La O Tm O O La O La O O O Tm O O Tm O", "tags": "10111001101101000101001001100010000101111001000010001111001111100101010121112212222122111221211121121122211112112222121221122112211122122111222111111111111111111111", "positions_angstrom": [[7.788, 2.66, 10.035], [5.072, 6.774, 6.79], [6.482, 4.962, 9.412], [7.582, 4.515, 11.751], [0.408, 8.145, 12.185], [7.881, 7.636, 6.453], [1.552, 8.604, 6.795], [5.991, 9.05, 10.929], [4.883, 5.25, 9.731], [4.148, 9.952, 6.628], [8.376, 0.41, 12.121], [5.028, 6.725, 10.469], [2.979, 3.093, 6.697], [3.764, 0.426, 10.571], [3.766, 5.393, 8.52], [9.77, 1.144, 8.885], [4.413, 2.364, 6.929], [5.905, 9.313, 12.54], [8.202, 1.289, 9.288], [4.26, 4.267, 10.872], [1.189, 4.68, 8.279], [5.832, 3.13, 6.621], [2.079, 5.602, 15.867], [2.469, 7.542, 7.66], [9.342, 5.638, 5.732], [1.148, 6.693, 11.913], [3.402, 0.516, 12.135], [9.357, 4.074, 6.178], [6.7, 7.83, 8.644], [0.802, 9.751, 7.659], [1.098, 6.412, 10.278], [0.252, 5.694, 9.14], [4.373, 0.968, 6.08], [9.897, 6.681, 8.14], [2.63, 5.498, 6.197], [7.663, 6.886, 10.76], [3.447, 0.871, 9.082], [8.339, 1.995, 12.488], [0.656, 9.883, 10.244], [5.872, 2.474, 11.884], [0.381, 5.624, 12.793], [7.42, 2.819, 6.901], [1.883, 1.278, 8.899], [4.541, 4.2, 13.448], [0.444, 3.66, 6.09], [4.423, 2.023, 8.517], [1.805, 4.212, 6.822], [0.62, 0.262, 8.898], [7.22, 10.17, 12.97], [3.784, 10.035, 8.22], [9.432, 7.019, 6.599], [6.34, 7.835, 7.067], [4.598, 10.232, 12.913], [9.402, 5.02, 9.881], [6.363, 7.677, 10.204], [2.673, 6.952, 12.308], [8.34, 2.939, 5.492], [7.462, 1.465, 7.834], [5.902, 7.922, 13.297], [1.984, 10.33, 12.477], [4.476, 3.248, 12.172], [7.884, 5.316, 10.348], [1.105, 2.693, 16.425], [3.541, 6.37, 7.245], [8.438, 3.956, 7.576], [8.03, 0.203, 10.503], [2.795, 9.296, 5.923], [7.39, 2.927, 11.586], [5.598, 9.187, 6.503], [9.852, 10.427, 12.499], [0.24, 7.899, 6.056], [0.635, 9.68, 11.843], [8.35, 3.111, 22.051], [4.258, 4.889, 20.383], [2.834, 6.57, 19.958], [5.227, 8.529, 16.6], [8.349, 10.112, 22.052], [4.511, 1.358, 22.548], [9.471, 4.846, 20.354], [1.846, 6.606, 23.644], [8.394, 1.36, 24.009], [10.878, 6.608, 22.25], [10.877, 3.108, 22.252], [8.092, 3.134, 19.986], [3.141, 4.857, 24.02], [1.846, 3.106, 23.644], [4.241, 8.348, 20.38], [4.182, 3.192, 18.396], [1.749, 4.791, 20.022], [8.393, 4.859, 24.007], [7.101, 3.106, 23.638], [6.688, 6.68, 18.298], [9.763, 4.858, 22.536], [2.894, 3.116, 19.937], [5.522, 4.887, 18.673], [8.054, 10.121, 19.914], [0.7, 1.357, 24.064], [9.499, 8.404, 20.343], [9.439, 6.654, 18.351], [5.954, 1.356, 24.07], [6.741, 3.169, 18.449], [1.528, 6.72, 18.318], [1.847, 10.106, 23.644], [0.699, 4.858, 24.066], [3.1, 6.61, 22.062], [6.953, 1.328, 20.096], [10.804, 8.277, 18.741], [6.974, 4.926, 20.138], [5.457, 1.436, 18.602], [10.876, 10.107, 22.253], [9.496, 1.229, 20.381], [0.493, 8.447, 16.353], [5.624, 10.107, 22.257], [7.1, 6.606, 23.637], [3.141, 1.36, 24.021], [5.953, 8.356, 24.069], [5.476, 8.425, 18.704], [9.764, 1.357, 22.536], [1.709, 1.433, 20.174], [3.098, 3.112, 22.061], [8.351, 6.611, 22.051], [8.116, 6.626, 19.89], [4.231, 1.419, 20.385], [3.141, 8.359, 24.018], [4.513, 8.357, 22.547], [6.728, 10.122, 18.214], [9.616, 9.961, 16.226], [5.953, 4.857, 24.069], [8.393, 8.358, 24.006], [9.359, 2.924, 18.434], [2.841, 10.112, 19.984], [10.774, 1.276, 18.777], [0.699, 8.356, 24.066], [5.624, 3.107, 22.257], [9.395, 10.065, 18.23], [7.1, 10.106, 23.638], [9.764, 8.357, 22.536], [6.97, 8.405, 20.136], [8.132, 8.722, 15.821], [5.726, 1.58, 16.584], [5.625, 6.606, 22.255], [4.511, 4.856, 22.548], [3.098, 10.113, 22.062], [4.187, 10.156, 18.503], [1.4, 10.05, 18.514], [4.361, 6.403, 14.933], [4.489, 6.335, 12.898], [7.863, 3.095, 16.315], [6.649, 6.733, 15.776], [10.457, 3.845, 16.22], [3.793, 4.319, 15.59], [3.353, 2.113, 12.413], [1.718, 8.305, 20.247], [2.906, 7.622, 16.412], [1.483, 2.913, 18.074], [10.403, 5.896, 15.016], [8.252, 5.161, 15.242], [8.3, 0.883, 15.601], [5.673, 4.703, 16.616], [10.713, 4.84, 18.544], [4.143, 6.66, 18.365], [2.379, 2.729, 15.5], [6.482, 10.231, 16.012], [10.864, 1.222, 16.568]]}, "notes_on_the_results": {"known_limit": "Where our DFT code holds a lanthanide's 4f shell in the core, it uses pslibrary's PAW files with an added f projector. That projector was set by agreement with VASP, so a repeat in VASP isn't wholly independent. "}, "run_times": ["melt and quench of 2 cells with the learned potential PET-MAD, 64 runs (164 atoms): 2,121 to 5,505 s each on 4 vCPUs (AMD EPYC, Intel Xeon).", "r²SCAN relaxation in our DFT code, 128 runs (164 atoms): 119 to 1,366 s each on 16 vCPUs (AMD EPYC, Intel Xeon).", "HSE06 single point in our DFT code, 4 runs (164 atoms): 464 to 1,400 s each on 16 vCPUs (AMD EPYC, Intel Xeon)."]}